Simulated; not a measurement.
{"step": "Si–Si + H₂ → Si–H + H–Si", "site": "a vacancy of O", "place": "0.1 Å into the Si₀.₇₅Ge₀.₂₅ from interface 1, strained Si₀.₇₅Ge₀.₂₅(110) under SiO₂", "stack": "SiO₂ on strained Si₀.₇₅Ge₀.₂₅(110)", "series": ["the reactions of one O vacancy (at O161, a vacancy of O) in a stack of SiO₂ on strained Si₀.₇₅Ge₀.₂₅(110), by the reagent", "Si–Si + H₂ → Si–H + H–Si, at the vacancy that O161 leaves in a stack of SiO₂ on Si(110), and in stacks of the same bonding, by the channel's share of Ge"], "model": "The clean cell has 231 atoms and is 10.9 × 11.5 Å in the plane. It repeats 19 Å of Si₀.₇₅Ge₀.₂₅ and 12 Å of amorphous SiO₂, with no vacuum. In the plane the Si₀.₇₅Ge₀.₂₅ has r²SCAN's lattice constant of Si (a = 5.444 Å). The alloy has its share of Ge in each plane, at random, but its atoms that bond to the film's anions are all Si, and so are those that bear H. Its band edges are those of a 16-atom cell, which in r²SCAN lay within 0.06 eV (about 10% of the gap) of the mean of six random 64-atom ones. The film is one small, fully bonded network of about 2.3 g/cm³, which stands in for the glass. The channel's atoms with one, two and three bonds to O number 10, 1 and 0 at interface 1, and 10, 0 and 0 at interface 2. The cell has the bonds of a model of SiO₂ on Si(110). That is one of 48 networks that were annealed by switching bonds under a model of springs, with six H atoms on chosen sorts of site. The learned potential PET-MAD relaxed the lowest, and r²SCAN chose among eight for a low energy, a clean gap, a small field in the channel and a usual density. The cell was aged until 47 anneals and pushes with PET-MAD proposed nothing that r²SCAN put 0.01 eV lower. r²SCAN then relaxed its atoms and its period. A real interface has many local structures, and this is only one.", "method": "Plane-wave PAW DFT in our DFT code, with waves that fade out about a cutoff of 510 eV and end at 561, the one k-point (¼, ¼, ¼) and 0.01 eV of Gaussian smearing. A model of springs sketched routes for this step, with its possible partners and the sides from which they meet. A learned potential followed those, and proposed 2 routes. The meta-GGA r²SCAN took a single point at each one's top, and relaxed the ends of each, with all atoms free in a fixed lattice. It ran a climbing-image nudged elastic band of five inner images on 2 of them, and the one with about the lowest top is given, with a preference for the named bonds and for low ends. The screened hybrid HSE06 then relaxed that route's ends and band again. The values in the double range-separated hybrid HISS are single points on HSE06's structures. The values in r²SCAN+rVV10 and the GGA RPBE are single points on r²SCAN's structures. The periodic images of each stage's fitted dipole are removed by this study's own model of layered dielectrics. Every functional's start, top and end were solved with a search for lower electronic states. This is one step at one site of one model, and another mechanism can be lower. The energies have no vibrations, tunnelling or temperature.", "known_errors": "Against 10 measured activation energies of H₂'s reaction with dangling bonds and of the H's loss, with zero-point terms, HSE06 was 0.35 eV off on average (16% of their size). That missed our marks, but beat predicting no change between like cases. The others' mean misses were: HISS 0.36 eV (17%), r²SCAN 0.39 eV (18%). At the Si and Ge of a channel, its barriers counted from H₂ in the gas were on average 0.33 eV too low (21%), and its energies to free an H atom 0.48 eV too high (18%). Some of the measured barriers count from H₂ dissolved in the oxide, which could move that first error by 0.1 eV (6%) either way. Those are all in Si, SiGe, SiC or SiO₂, and no other material's, passivant's or step's energy was checked. In 162 cases drawn at random, a wider search from another seed found a top over 0.1 eV lower in r²SCAN for 11, by up to 1.05 eV (65% of its barrier). In 124 cases, VASP's r²SCAN barrier on the same structures differed by 0.01 eV on average (0.9%). A site alone was relaxed once from the clean stack's structure, with no search for lower forms. ", "conventions": "The reaction energy is the end's less the start's. Each is this route's own local minimum, with the reactants or the products side by side, and their lowest form can lie well under it. Atoms keep their numbers in the clean stack, but for added ones and the site's own H, which follow those, and z runs across the layers. Each near atom is given in one periodic image, so a bond may cross the cell's edge. An IAO charge is an atom's charge in our DFT code's intrinsic atomic orbitals.", "bonds_in_HSE06": {"broken": ["Si112–Si137", "H232–H233"], "formed": ["Si112–H233", "Si137–H232"]}, "barrier_eV": {"HSE06": 2.23, "HISS": 2.33, "r²SCAN": 2.2, "r²SCAN+rVV10": 2.21, "RPBE": 2.22}, "reverse_barrier_eV": {"HSE06": 2.51, "HISS": 2.69, "r²SCAN": 2.42, "r²SCAN+rVV10": 2.41, "RPBE": 2.33}, "reaction_energy_eV": {"HSE06": -0.28, "HISS": -0.36, "r²SCAN": -0.22, "r²SCAN+rVV10": -0.19, "RPBE": -0.11}, "eV over the neutral site alone and H₂ in the gas": {"start": {"HSE06": 0.12, "HISS": 0.09, "r²SCAN": 0.04, "r²SCAN+rVV10": -0.06, "RPBE": 0.35}, "top": {"HSE06": 2.36, "HISS": 2.42, "r²SCAN": 2.24, "r²SCAN+rVV10": 2.15, "RPBE": 2.57}, "end": {"HSE06": -0.15, "HISS": -0.27, "r²SCAN": -0.17, "r²SCAN+rVV10": -0.26, "RPBE": 0.24}}, "agreement_of_the_functionals": {"spread_of_the_barrier": "0.13 eV, or 6% of HSE06's barrier", "all_give_the_reaction_energy_one_sign": true}, "paths": {"HSE06": {"distance_along_it_angstrom": [0.0, 0.62, 3.49, 6.01, 8.35, 10.0, 11.86], "uncorrected_energy_eV": [0.0, 0.04, 0.13, 0.53, 2.23, 0.26, -0.28], "lengths_angstrom": {"Si112–Si137": [2.43, 2.43, 2.43, 2.45, 2.91, 3.62, 3.53], "Si112–H233": [6.36, 6.17, 4.85, 3.4, 1.92, 1.47, 1.49], "Si137–H232": [5.95, 6.03, 4.4, 2.71, 1.63, 1.46, 1.46], "H232–H233": [0.74, 0.74, 0.74, 0.74, 1.02, 1.75, 2.09]}}, "r²SCAN": {"distance_along_it_angstrom": [0.0, 1.73, 3.7, 6.09, 8.46, 10.14, 11.85], "uncorrected_energy_eV": [0.0, 0.07, 0.15, 0.53, 2.2, 0.25, -0.22], "lengths_angstrom": {"Si112–Si137": [2.43, 2.43, 2.43, 2.46, 2.91, 3.57, 3.55], "Si112–H233": [6.38, 6.11, 4.82, 3.42, 1.93, 1.48, 1.49], "Si137–H232": [5.99, 4.72, 4.36, 2.77, 1.64, 1.46, 1.46], "H232–H233": [0.74, 0.74, 0.74, 0.73, 1.03, 1.78, 2.09]}}}, "hydrogen's_vibrations_in_r²SCAN": {"moving_atoms_with_all_others_held": ["H232", "H233"], "harmonic_modes_per_cm": {"start": [164, 225, 308, 360, 441, 4433], "top": ["1063i", 788, 1094, 1181, 1627, 1734], "end": [544, 703, 885, 925, 2159, 2319], "H₂ in the gas": [4437]}, "zero_point_energy_to_add_eV": {"barrier": {"H": 0.03, "D": 0.022}, "top_over_H₂_in_the_gas": {"H": 0.12, "D": 0.09}, "reverse_barrier": {"H": -0.069, "D": -0.049}, "reaction_energy": {"H": 0.099, "D": 0.07}}}, "rates": {"about": "Estimates as (kT/h) exp(−barrier/kT), with any zero-point term above, and with no entropy or tunnelling. They are for atoms that already lie as at that end, so the supply of a reactant isn't in them. A barrier under 0.15 eV has none, nor has a path with no top between its ends, or an end that is held or that lies over a dip. The isotope ratio is from the harmonic partition functions of the modes above. An error of 0.1 eV is a factor of 18 at 125 °C, and of 6 at 400 °C.", "forward at 125 °C": {"log10_per_second": {"HSE06": -15.7, "HISS": -17.0, "r²SCAN": -15.3, "r²SCAN+rVV10": -15.4, "RPBE": -15.6}, "spread_in_decades": 1.7, "rate_over_that_with_D_for_every_moving_H": 1.9}, "forward at 400 °C": {"log10_per_second": {"HSE06": -3.8, "HISS": -4.5, "r²SCAN": -3.5, "r²SCAN+rVV10": -3.6, "RPBE": -3.7}, "spread_in_decades": 1.0, "rate_over_that_with_D_for_every_moving_H": 2.0}, "reverse at 125 °C": {"log10_per_second": {"HSE06": -18.0, "HISS": -20.3, "r²SCAN": -16.8, "r²SCAN+rVV10": -16.7, "RPBE": -15.7}, "spread_in_decades": 4.6, "rate_over_that_with_D_for_every_moving_H": 2.2}, "reverse at 400 °C": {"log10_per_second": {"HSE06": -5.1, "HISS": -6.5, "r²SCAN": -4.5, "r²SCAN+rVV10": -4.4, "RPBE": -3.8}, "spread_in_decades": 2.7, "rate_over_that_with_D_for_every_moving_H": 1.8}}, "electrons_in_HSE06": {"gap of Si₀.₇₅Ge₀.₂₅, eV": 0.9, "start": {"iao_charges": {"H232": -0.01, "H233": 0.01, "Si137": 1.47, "Si112": -0.17}}, "top": {"iao_charges": {"H232": -0.08, "H233": 0.06, "Si137": 1.59, "Si112": -0.24}}, "end": {"iao_charges": {"H232": -0.22, "H233": -0.07, "Si137": 1.57, "Si112": 0.07}}}, "ends_in_HSE06": {"start": [{"atom": "H232", "bonds_angstrom": {"H233": 0.742}}, {"atom": "H233", "bonds_angstrom": {"H232": 0.742}}, {"atom": "Si137", "bonds_angstrom": {"O166": 1.614, "O179": 1.63, "O205": 1.64, "Si112": 2.426}, "bond_angles_degrees": [104.2, 105.7, 106.9, 112.6, 112.9, 113.5]}, {"atom": "Si112", "bonds_angstrom": {"Si119": 2.347, "Si137": 2.426, "Ge101": 2.429, "Si109": 2.434}, "bond_angles_degrees": [88.0, 101.7, 103.0, 107.8, 109.0, 144.2]}], "end": [{"atom": "H232", "bonds_angstrom": {"Si137": 1.46}}, {"atom": "H233", "bonds_angstrom": {"Si112": 1.485}}, {"atom": "Si137", "bonds_angstrom": {"H232": 1.46, "O166": 1.608, "O179": 1.617, "O205": 1.626}, "bond_angles_degrees": [101.6, 105.0, 107.6, 110.6, 115.0, 116.4]}, {"atom": "Si112", "bonds_angstrom": {"H233": 1.485, "Si109": 2.32, "Si119": 2.365, "Ge101": 2.433}, "bond_angles_degrees": [100.9, 106.4, 109.2, 110.7, 112.5, 117.1]}]}, "near_atoms_in_HSE06_angstrom": {"start": {"H233": [-3.54, -2.02, 2.32], "H232": [-3.59, -2.75, 2.21], "Si137": [-0.08, 1.55, 0.08], "Si112": [1.24, 0.07, -1.32], "O166": [0.31, 1.45, 1.65], "O179": [-1.68, 1.44, -0.18], "O177": [-0.2, -2.05, 1.83], "O170": [-1.84, -2.24, -0.15], "O205": [0.33, 3.08, -0.33], "Si155": [-0.86, -3.1, 0.79], "Ge101": [-0.12, -0.14, -3.32], "Si109": [2.5, -2.02, -1.35], "Si119": [2.76, 1.83, -1.61], "Si120": [-2.77, 1.65, -1.42], "Si132": [-0.61, -1.6, 3.33], "O180": [-1.75, -0.47, 3.32], "O193": [0.25, -3.85, -0.1], "Si159": [0.5, 2.11, 3.11], "Si117": [1.22, 3.59, -1.64], "O186": [3.63, 1.98, -0.2], "Si98": [-1.57, 1.74, -3.44], "O197": [3.41, -2.29, -0.01], "Si118": [1.12, -3.92, -1.5], "O207": [-1.6, -4.26, 1.64], "Ge106": [-0.24, 3.7, -3.48], "O194": [-1.21, -2.86, 4.1], "O202": [0.89, 3.69, 3.16], "O175": [-1.32, 4.77, 2.6], "O222": [4.5, -2.51, 2.31], "O176": [-2.2, 5.29, 0.12], "O223": [-5.29, -0.3, 2.91], "Si156": [4.63, -1.44, 3.51], "O227": [-5.24, -3.65, 0.08], "O171": [-3.65, 5.83, 2.33], "O160": [-5.03, -4.65, 4.32]}, "top, those over 0.1 Å from the start": {"H233": [0.0, 0.0, 0.0], "H232": [-0.75, 0.06, 0.7], "Si137": [-0.37, 1.6, 0.29], "Si112": [1.33, -0.07, -1.39], "O166": [0.3, 1.73, 1.74], "O179": [-1.93, 1.73, -0.12], "O205": [0.26, 2.92, -0.42], "Si109": [2.55, -2.11, -1.41], "Si120": [-2.88, 1.74, -1.48], "O180": [-1.68, -0.39, 3.32], "Si159": [0.53, 2.22, 3.24], "Si117": [1.2, 3.48, -1.65], "O202": [0.94, 3.79, 3.34]}, "end, those over 0.1 Å from the start": {"H233": [0.72, -0.5, -0.12], "H232": [-0.06, 1.29, -0.88], "Si137": [-0.5, 2.21, 0.16], "Si112": [1.44, -0.29, -1.4], "O166": [0.1, 1.79, 1.59], "O179": [-2.11, 2.09, 0.04], "O205": [0.15, 3.65, -0.24], "Si109": [2.7, -2.23, -1.52], "Si119": [2.63, 1.76, -1.44], "Si120": [-2.94, 1.82, -1.38], "Si159": [0.45, 2.2, 3.11], "Si117": [1.19, 3.66, -1.55], "O186": [3.58, 1.91, -0.09], "Si98": [-1.56, 1.7, -3.31], "O197": [3.51, -2.43, -0.1], "O202": [0.9, 3.76, 3.26], "O227": [-5.12, -3.7, 0.1]}}, "other_routes_in_r²SCAN": ["Its top lies 0.01 eV over the given one's."], "run_times": ["r²SCAN relaxation in our DFT code (231 atoms): 51 s on 16 vCPUs (AMD EPYC).", "r²SCAN single point with a search for lower states in our DFT code, 5 runs (230 to 232 atoms): 138 to 214 s each on 16 vCPUs (AMD EPYC, Intel Xeon).", "sketches of the reaction's routes from a model of springs: 5 s on 2 vCPUs (AMD EPYC).", "searches for saddles and their ends with a learned potential, and not DFT (232 atoms): 20 s on one shared H100.", "r²SCAN single point in our DFT code, 2 runs (232 atoms): 53 to 66 s each on 16 vCPUs (Intel Xeon).", "r²SCAN relaxation of a reaction's end in our DFT code, 5 runs (230 to 232 atoms): 62 to 158 s each on 16 vCPUs (AMD EPYC, Intel Xeon).", "r²SCAN elastic band in our DFT code, 2 runs (232 atoms): 1,616 to 2,327 s each on 16 vCPUs (AMD EPYC, Intel Xeon).", "HSE06 relaxation in our DFT code (231 atoms): 279 s on 16 vCPUs (AMD EPYC).", "HSE06 single point with a search for lower states in our DFT code (231 atoms): 31 s on one H200.", "HSE06 relaxation of a reaction's end in our DFT code, 3 runs (230 to 232 atoms): 288 to 400 s each on 16 vCPUs (AMD EPYC).", "HSE06 elastic band in our DFT code (232 atoms): 1,974 s on 32 vCPUs (AMD EPYC).", "HSE06 single point with a search for lower states in our DFT code, 4 runs (230 to 232 atoms): 498 to 1,075 s each on 32 vCPUs (AMD EPYC, Intel Xeon).", "HISS single point with a search for lower states in our DFT code, 4 runs (230 to 232 atoms): 591 to 1,793 s each on 32 vCPUs (AMD EPYC, Intel Xeon).", "HISS single point with a search for lower states in our DFT code (231 atoms): 48 s on one H200.", "RPBE single point with a search for lower states in our DFT code, 5 runs (230 to 232 atoms): 105 to 203 s each on 16 vCPUs (AMD EPYC, Intel Xeon).", "r²SCAN+rVV10 single point with a search for lower states in our DFT code, 5 runs (230 to 232 atoms): 117 to 389 s each on 16 vCPUs (AMD EPYC, Intel Xeon).", "r²SCAN displacements of hydrogen in our DFT code, 3 runs (232 atoms): 348 to 505 s each on 16 vCPUs (AMD EPYC, Intel Xeon)."]}